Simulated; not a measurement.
{"step": "SiBr2* → SiBr* + Br*", "face": "C49-TiSi₂(021)", "about": "Part of a network of reactions for the thermal atomic layer deposition of TiSi2 on itself. The slab was cut from the crystal at rev-vdW-DF2's lattice (a = 3.537, b = 13.585, c = 3.572 Å), and is 8.6 Å thick, with its lowest 56% of atoms held and Si outermost. In rev-vdW-DF2 it had the lowest surface energy, by only 0.1%, of 34 endings of 9 low-index faces that aren't polar, each in its smallest cell, at chemical potentials midway between those of the film's equilibria with its two neighbouring solids. In rev-vdW-DF2's tests of this slab with Cl, CO and an adatom, a finer k-mesh than the energies' moved an energy of adsorption by up to 0.010 eV (0.7%), a wider cell (where the site was the same) by 0.01 eV (0.8%), and more held layers by 0.04 eV (3.3%), where the percentages are of those energies' mean size. By rev-vdW-DF2's static energies this ending would take up more Si even at the film's Si-poor limit, so a lone fragment here binds to a face that would probably be partly covered. The solid TiSi2 of a cycle's reactions is the usual form, against which this one's static energy is -0.015 eV an atom in rev-vdW-DF2. The film is taken to be this form of the crystal, though it may grow in another, or be amorphous.", "method": "Plane-wave PAW DFT in our DFT code. rev-vdW-DF2 made the structures and vibrations, from starts that learned potentials proposed, and r²SCAN+rVV10, optB88-vdW and RPBE are single points on those structures. optB88-vdW is close kin to rev-vdW-DF2, so their agreement shows little, and RPBE has no dispersion, so it binds large fragments too weakly. A star marks what is adsorbed. Each fragment is alone in its cell on a clean face, where a film that grows is crowded and rough. Energies are electronic, with no zero-point energy unless they say so. The slab is Ti30Si60, with its lowest 50 atoms held, in a cell of 1.36 nm² by 25 Å, with a dipole correction. Its k-mesh is 2×2 shifted for structures and 3×3 for energies, which are extrapolated from a Gaussian smearing of 0.2 eV. Each energy had a search for lower electronic states. rev-vdW-DF2's also tested for a magnet, and the other methods have spin only where it found one. Wavenumbers are with the slab held still, so by the reduced mass the stretch of a bond to one of its atoms is too low, by up to about half where that atom is much the lighter. Reactants and products are each at their lowest found, and apart, from runs that aren't among those timed here. Free molecules and solids were relaxed in rev-vdW-DF2 too, in cells and meshes of their own, and each method has one cutoff for them and the slab. Atoms count as bonded within 1.22 times the sum of their covalent radii plus 0.1 Å, and hollows of different stacking aren't told apart.", "search": "The learned potential PET-MAD began 18 scans and 40 guesses with the bonds half made, and refined the lowest, which it also tried at 24 other places. Another learned potential climbed from 32 copies of the lowest tops. DFT tried 4 of the lowest paths, and a lower one may exist. Moves between sites and conformers are taken to be faster than the step. One calculator jumped between all these structures, which is the likely cause of any warning on its trajectory's energy.", "known_errors": ["Against 15 barriers of small molecules on Ru, Rh, Ir and NiAl, derived from measurements (three are those of functionals that match molecular beams, one of them RPBE), the mean absolute error was 0.41 eV (46% of the mean size) in rev-vdW-DF2, 0.50 (55%) in r²SCAN+rVV10, 0.35 (39%) in optB88-vdW and 0.16 (18%) in RPBE. On average rev-vdW-DF2 put the 7 from the gas 0.56 eV (77%) too low, the 5 splittings on the surface 0.29 eV (31%) too low and the 3 recombinations 0.28 eV (22%) too high. In rev-vdW-DF2, 29 differences between them of over 0.2 eV (0.87 on average) were 58% off, and 86% had the right sign. So rev-vdW-DF2 missed our pass mark (0.2 eV and 25%, with differences under 50% off and 85% right in sign). RPBE met it. Trends between faces are barely tested. No measured case had a halogen, a precursor or a large ligand, or was on Mo or a silicide.", "A random 162 steps were searched again on PET-MAD alone, about three times as hard and from another seed. In rev-vdW-DF2 its top was over 0.1 eV lower (about 14% of a typical barrier) in 24, and that much higher in 11. Only 10 of the lower ones were converged saddles that lead to the products, and those were at most 0.5 eV lower.", "As a test of the program alone, VASP made r²SCAN+rVV10 single points on the same structures for 1099 steps of smaller fragments without spin. Its barriers differed from our DFT code's by a mean 0.004 eV (0.6% of their mean size), and by at most 0.03."], "outcome": "The top is a saddle that was converged on DFT's forces, with a negative curvature along its mode. DFT relaxations from its two sides gave the structures before and after it. Those could stop at 0.05 eV/Å, so either may be a shelf and no true minimum.", "top_above_the_reactants_eV": {"rev-vdW-DF2": 0.23, "r²SCAN+rVV10": 0.37, "optB88-vdW": 0.21, "RPBE": 0.47, "range": "0.26 eV, 81% of their mean size (0.16 eV without RPBE)"}, "top_above_the_free_molecule_eV": {"rev-vdW-DF2": -1.94, "r²SCAN+rVV10": -2.18, "optB88-vdW": -1.92, "RPBE": -0.99, "range": "1.19 eV, 68% of their mean size (0.26 eV without RPBE)", "signs": "agree"}, "reaction_energy_eV": {"rev-vdW-DF2": -0.82, "r²SCAN+rVV10": -0.84, "optB88-vdW": -0.7, "RPBE": -0.67, "range": "0.17 eV, 22% of their mean size (0.14 eV without RPBE)", "signs": "agree"}, "rates": {"about": "By transition-state theory, at kT/h over the highest in free energy of the top and the two sides, with no tunnelling, diffusion or count of equivalent paths. Where two fragments meet, a constant is per site, and is to be multiplied by both coverages. The adsorbate's atoms vibrate harmonically on a rigid slab, with imaginary modes and those under 50 cm⁻¹ raised to that, which understates the entropy of what is loosely bound.", "°C": [200, 300, 400], "forward": {"rev-vdW-DF2_zero_point_change_to_the_top_eV": -0.02, "rev-vdW-DF2_prefactor_over_the_top_at_300_°C_per_s": "3.8e+12", "log10_rate_constant_per_s": {"rev-vdW-DF2": [10.3, 10.7, 11.0], "r²SCAN+rVV10": [8.7, 9.4, 9.9], "optB88-vdW": [10.5, 10.9, 11.2], "RPBE": [7.7, 8.6, 9.2], "range": [2.8, 2.3, 2.0], "range_without_RPBE": [1.8, 1.5, 1.3]}}, "backward": {"rev-vdW-DF2_zero_point_change_to_the_top_eV": -0.01, "rev-vdW-DF2_prefactor_over_the_top_at_300_°C_per_s": "4.2e+12", "log10_rate_constant_per_s": {"rev-vdW-DF2": [1.5, 3.5, 4.8], "r²SCAN+rVV10": [-0.3, 2.0, 3.6], "optB88-vdW": [3.0, 4.7, 5.9], "RPBE": [0.5, 2.7, 4.1], "range": [3.3, 2.7, 2.3], "range_without_RPBE": [3.3, 2.7, 2.3]}}, "from_the_gas": {"about": "Of an ideal gas that is trapped at every collision, and then either leaves or takes this step, on 15 sites a nm².", "collisions_per_site_and_s_at_10_Pa": [5900.0, 5400.0, 4900.0], "log10_chance_per_collision": {"rev-vdW-DF2": [0.0, 0.0, 0.0], "r²SCAN+rVV10": [0.0, 0.0, 0.0], "optB88-vdW": [0.0, 0.0, 0.0], "RPBE": [0.0, 0.0, 0.0], "range": [0.0, 0.0, 0.0], "range_without_RPBE": [0.0, 0.0, 0.0]}}}, "in_rev-vdW-DF2": {"apart": {"SiBr2*": "Si to 2 Si", "Br*": "Br to 1 Si and 1 Ti", "SiBr*": "Si to 4 Si and 2 Ti"}, "along_the_path": {"before": {"eV_against_the_top_on_the_structures_mesh": -0.04, "parting_Si2–Br3_Å": 2.44, "bonded": "Si to 1 Si and 1 Ti; Br to 1 Ti"}, "top": {"eV_against_the_top_on_the_structures_mesh": 0.0, "parting_Si2–Br3_Å": 2.73, "bonded": "Si to 2 Si and 1 Ti; Br to 1 Ti"}, "after": {"eV_against_the_top_on_the_structures_mesh": -0.58, "parting_Si2–Br3_Å": 4.02, "bonded": "Si to 2 Si and 2 Ti; Br to 1 Si and 1 Ti"}}, "at_the_top": {"bonds_to_the_slab_Å": {"Si2–Si(s)": [2.34, 2.78], "Si2–Ti(s)": [2.52], "Br3–Ti(s)": [2.65]}, "own_bonds_Å": {"Br1–Si2": 2.26, "Si2–Br3": 2.73}, "bader_charge_e": -0.5, "bader_charges_e": {"Br1": -0.62, "Si2": 0.66, "Br3": -0.54}, "work_function_eV": {"clean": 4.95, "with_it": 5.11}, "d_band_centre_of_the_bonded_atoms_when_clean_eV": 1.01, "largest_move_of_a_slab_atom_Å": 1.19, "wavenumbers_cm-1": "90i 30 45 61 77 118 147 299 421", "structure_Å": "Br1 0.00 0.00 3.19; Si2 0.44 -0.70 1.09; Br3 1.27 -3.25 1.61; Ti(s) -0.81 -0.92 -1.08; Si(s) 2.56 -0.08 0.31; Si(s) -0.96 1.45 0.01; Ti(s) 1.96 -3.32 -0.95"}}, "notes": ["No barrier was sought between the gas and its adsorbed state."], "notes_on_the_results": {"doubts": ["The top moves an atom of the slab by 1.19 Å, so it doesn't simply lie on the face as that was cut."]}, "run_times": ["a search for a fragment's poses with the learned potential PET-MAD (93 atoms): 383 s on 16 vCPUs (AMD EPYC).", "a search for a step's saddles with the learned potential PET-MAD (93 atoms): 815 s on 16 vCPUs (AMD EPYC).", "rev-vdW-DF2 search for a saddle and its ends in our DFT code, with the learned potential PET-MAD choosing the steps, 2 runs (93 atoms): 516 to 1,237 s each on 16 vCPUs (AMD EPYC, Intel Xeon).", "rev-vdW-DF2 relaxation of a slab in our DFT code (90 atoms): 52 s on 16 vCPUs (Intel Xeon).", "rev-vdW-DF2 single point on a slab in our DFT code, with a search for lower electronic states, 3 runs (90 to 93 atoms): 31 to 430 s each on 16 vCPUs (AMD EPYC, Intel Xeon).", "r²SCAN+rVV10 single point on a slab in our DFT code, with a search for lower electronic states, 2 runs (90 to 93 atoms): 119 to 227 s each on 16 vCPUs (AMD EPYC).", "optB88-vdW single point on a slab in our DFT code, with a search for lower electronic states, 2 runs (90 to 93 atoms): 33 to 36 s each on 16 vCPUs (AMD EPYC).", "RPBE single point on a slab in our DFT code, with a search for lower electronic states, 2 runs (90 to 93 atoms): 44 to 95 s each on 16 vCPUs (AMD EPYC, Intel Xeon).", "searches for saddles and their ends with a learned potential, and not DFT (93 atoms): 14 s on one shared H100.", "rev-vdW-DF2 force constants of an adsorbate by finite differences in our DFT code (93 atoms): 428 s on 16 vCPUs (Intel Xeon)."]}